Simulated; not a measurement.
{"material": "amorphous Co₆₂B₁₇Fe₁₄Ni₇", "nominal_atomic_percent": {"B": 17.0, "Co": 62.0, "Fe": 14.0, "Ni": 7.0}, "how_its_cells_were_made": "The learned potential PET-OMat-S 1.0 cooled 4 melts of about 100 atoms (starting temperature 2700 K) at 73 to 75 K/ps, with its pressure corrected to DFT's, to 45% of their starting temperature, and then to 300 K in a few ps. VASP, in r²SCAN at one k-point, with collinear spin from a ferromagnetic start, then relaxed each glass's atoms and volume at 0 K. So fast a quench leaves more disorder than a real glass has, and the composition may really crystallise or unmix.", "cell": "Number 2 of 4. One cell's values scatter about the glass's.", "atoms_in_the_cell": {"B": 17, "Co": 63, "Fe": 14, "Ni": 7}, "structure": {"method": "A learned potential's quench, relaxed in r²SCAN by VASP.", "cubic_cell_side_angstrom": 10.073, "positions_angstrom": {"B": [[2.94, 2.42, 7.59], [5.19, 1.23, 9.4], [0.41, 2.99, 4.48], [4.77, 4.8, 8.56], [1.46, 5.54, 6.12], [5.2, 1.66, 6.38], [7.49, 6.77, 6.96], [2.95, 6.48, 3.6], [7.67, 2.63, 8.01], [0.28, 2.87, 0.85], [1.33, 7.39, 1.06], [4.09, 4.44, 1.56], [5.37, 5.48, 4.92], [7.59, 7.91, 9.69], [9.0, 6.78, 4.4], [1.37, 9.09, 6.01], [2.05, 9.07, 0.73]], "Co": [[6.53, 0.94, 7.75], [2.37, 5.63, 1.73], [8.07, 0.56, 5.9], [7.13, 1.74, 9.94], [5.01, 8.6, 8.01], [5.64, 7.25, 6.13], [9.28, 2.93, 6.58], [1.12, 0.74, 10.05], [3.92, 6.64, 8.1], [0.34, 4.9, 7.68], [6.36, 9.42, 3.55], [5.04, 5.71, 0.19], [3.2, 4.28, 9.74], [6.99, 1.99, 2.39], [0.36, 4.04, 2.71], [8.48, 2.82, 4.24], [7.52, 9.64, 1.49], [2.56, 8.95, 8.39], [3.18, 1.86, 9.6], [4.93, 8.72, 1.82], [0.72, 8.33, 9.45], [4.09, 4.7, 3.54], [3.55, 6.04, 5.64], [2.94, 4.57, 7.4], [8.55, 0.5, 3.54], [6.68, 7.21, 1.3], [0.46, 1.63, 2.77], [4.52, 6.54, 2.25], [2.39, 2.37, 3.9], [6.23, 4.68, 1.91], [3.1, 1.14, 5.73], [4.08, 0.59, 7.75], [2.57, 8.15, 2.53], [9.85, 4.91, 5.06], [5.27, 0.85, 1.45], [9.02, 3.36, 9.29], [9.09, 1.26, 0.99], [7.52, 5.56, 5.31], [6.4, 6.64, 8.62], [3.83, 9.76, 10.07], [4.55, 2.52, 2.93], [3.39, 7.47, 0.23], [4.12, 0.2, 3.7], [6.39, 6.81, 3.66], [7.63, 8.3, 5.3], [6.39, 3.94, 4.02], [7.89, 5.55, 0.17], [4.8, 2.87, 8.03], [8.84, 9.49, 9.58], [6.2, 9.41, 9.72], [0.32, 1.07, 5.35], [9.83, 9.17, 7.21], [7.46, 8.71, 7.68], [6.78, 3.04, 6.29], [1.63, 7.26, 4.87], [2.7, 0.67, 1.92], [1.88, 9.82, 4.09], [1.59, 7.2, 7.26], [6.6, 4.01, 9.15], [5.62, 5.0, 6.85], [4.25, 3.35, 5.52], [4.37, 7.99, 4.18], [9.26, 1.23, 8.23]], "Fe": [[1.73, 6.07, 9.31], [1.23, 3.06, 8.91], [2.3, 3.07, 1.51], [9.2, 7.36, 0.96], [1.94, 4.71, 4.25], [8.35, 5.47, 2.83], [6.17, 1.57, 4.51], [9.15, 6.85, 8.61], [0.49, 6.63, 2.89], [1.51, 0.84, 7.57], [9.49, 6.92, 6.34], [0.28, 9.32, 1.99], [8.31, 8.08, 2.99], [1.56, 3.18, 6.22]], "Ni": [[8.38, 3.53, 1.46], [3.31, 8.71, 6.15], [8.05, 4.89, 7.56], [5.52, 9.73, 5.86], [5.08, 3.01, 0.55], [9.86, 8.8, 4.67], [0.17, 4.98, 0.52]]}}, "density": {"method": "The volume that VASP's r²SCAN gave after the learned potential's quench.", "known_error": "Against 31 measured amorphous metals it was 3% high on average, and its root-mean-square error in a change was 9%.", "g_per_cm3": 8.27}}